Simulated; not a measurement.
{"formula": "CuZnPtO4", "space_group": "Imma", "property": "magnetic ground state among collinear orders", "method": {"name": "r²SCAN+U (U = 3 eV on Cu)", "program": "dft", "known_error": "It can choose the wrong order, or give one to a crystal that really has none, and on three antiferromagnets of divalent Cu in our tests, r²SCAN with a U made the strongest coupling 1.3 to 1.9 times the measured one. Its competing phases and elements may have used one too. Put on one zero, their energies agreed within 0.13 meV per atom in nine of ten, but about one magnetic run in fifty ended in another state."}, "notes": ["The moments are spins alone, and a site's is that within a sphere whose radius is about 0.4 of its atom's shortest bond.", "A label such as O1 counts that element's sites, in the structure's order.", "The values with spin–orbit coupling rest on a further run, with no atom moved and the spins started along c. All the others leave it out.", "In our tests on ten oxides and oxychlorides of divalent Cu, the gap in r²SCAN with a U missed measured ones by 0.4 eV on average, and was from 1.0 too narrow to 0.4 too wide.", "Where Cu is beyond divalent, the gap and the moments can be false: r²SCAN with a U gave both to LaCuO₃, whose films are paramagnetic metals (Wang et al., arXiv:2504.07369, 2025)."], "caution": "Some of these results are doubtful; see the notes after them.", "values": {"magnetic_order": "antiferromagnetic", "kind_of_order_is_decided_in_this_method": true, "net_moment_μB_per_formula_unit": 0.0, "site_moments_μB": {"Cu": [0.69, -0.69], "O1": [0.14, -0.14, 0.0]}, "with_spin_orbit": {"sizes_of_spin_moments_μB": {"Cu": 0.69}}, "without_it_on_the_same_k_points": {"sizes_of_spin_moments_μB": {"Cu": 0.69}}, "list_of_orders": [{"order": "the ground state's order (spins opposed in half of the Cu–Cu pairs at 2.85 Å, half at 5.42 Å and all at 6.06 Å)", "energy_meV_per_magnetic_atom": -3.5}, {"order": "spins opposed in none of the Cu–Cu pairs at 2.85 Å, half at 5.42 Å and all at 6.06 Å", "energy_meV_per_magnetic_atom": -2.8}, {"order": "spins opposed in half of the Cu–Cu pairs at 2.85 Å, half at 5.42 Å and none at 6.06 Å", "energy_meV_per_magnetic_atom": -1.1}, {"order": "spins opposed in half of the Cu–Cu pairs at 2.85 Å, none at 5.42 Å and none at 6.06 Å", "energy_meV_per_magnetic_atom": -1.0}, {"order": "parallel spins", "energy_meV_per_magnetic_atom": 0}, {"order": "spins opposed in all of the Cu–Cu pairs at 2.85 Å, half at 5.42 Å and all at 6.06 Å", "energy_meV_per_magnetic_atom": 6.7}]}, "structure": {"cell": {"a": 5.705, "b": 6.059, "c": 8.983}, "sites": [["Cu", "4c", 0.25, 0.25, 0.25], ["Zn", "4e", 0, 0.25, 0.6592], ["Pt", "4a", 0, 0, 0], ["O", "8h", 0, 0.0276, 0.2243], ["O", "8i", 0.2331, 0.25, 0.9839]], "relaxed_in": "r²SCAN+U (U = 3 eV on Cu)", "starting_structure": "a calculated one from the Alexandria database"}, "ground_state": {"method": "r²SCAN+U", "program": "dft", "energy_above_hull_meV_per_atom": 0}, "notes_on_the_results": {"notes": ["By their coarse meshes of k-points, the list's energies can be several meV off.", "Spins are opposed in half of the Cu–Cu pairs at 2.85 Å. The spins form (110) layers 2.1 Å apart, two up and two down.", "This is the lowest state found from ten collinear starts. The list's distances and energies, per Cu, are from rougher runs with fewer k-points, on the structure relaxed from parallel spins. With the full k-points, and relaxed only where that promised a gain, this state lies 3.5 meV per Cu below parallel spins. Relaxing this order promised next to no gain, so its structure is the one to which the parallel start relaxed. The list leaves out further states, from 0.0 up.", "The electrons with a U may settle in several states, and this is the lowest that a search found in this cell."]}}